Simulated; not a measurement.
{"formula": "Au3SnSb3", "space_group": "P-1", "property": "Mössbauer parameters", "of": {"nucleus": "197Au"}, "method": {"name": "r²SCAN+rVV10", "program": "dft", "known_error": "Those of linear gold(I) were 11 to 38% too small, and those of square-planar gold(III) up to 1.9 mm/s off, most of all where the measured one is near zero."}, "notes": ["Spin–orbit coupling is left out, which can move the gradients at and beside Au, Sn and Sb. In our tests it moved some heavy elements' by next to nothing, and Bi's in Bi₂Se₃ by over half.", "The line was fitted to shifts from −1.47 to +2.45 mm/s, so one outside that range may be further off."], "values": {"sites": {"Au1": {"isomer_shift_mm_per_s": null, "quadrupole_splitting_mm_per_s": 1.99, "Vzz_1e21_V_per_m2": 18.6, "asymmetry": 0.21, "Vzz_axis": "at 85° to its shortest bond (to Sb)"}, "Au2": {"isomer_shift_mm_per_s": null, "quadrupole_splitting_mm_per_s": -1.44, "Vzz_1e21_V_per_m2": -13.2, "asymmetry": 0.46, "Vzz_axis": "at 14° to its shortest bond (to Sb)"}, "Au3": {"isomer_shift_mm_per_s": null, "quadrupole_splitting_mm_per_s": 1.29, "Vzz_1e21_V_per_m2": 12.1, "asymmetry": 0.19, "Vzz_axis": "at 81° to its shortest bond (to Sb)"}}}, "structure": {"cell": {"a": 6.964, "b": 7.706, "c": 8.336, "alpha": 117.25, "beta": 97.4, "gamma": 108.56}, "sites": [["Au", "2i", 0.1898, 0.1553, 0.3845], ["Au", "2i", 0.2147, 0.861, 0.8057], ["Au", "2i", 0.3061, 0.5085, 0.0886], ["Sn", "2i", 0.4381, 0.2455, 0.172], ["Sb", "2i", 0.127, 0.7723, 0.0789], ["Sb", "2i", 0.1956, 0.5333, 0.4335], ["Sb", "2i", 0.2775, 0.1752, 0.7198]], "relaxed_in": "r²SCAN+rVV10", "starting_structure": "a calculated one from the Alexandria database"}, "ground_state": {"method": "r²SCAN+rVV10", "program": "dft", "energy_above_hull_meV_per_atom": 134, "magnetic_order": "none"}, "notes_on_the_results": {"notes": ["The parameters are for atoms at rest. Velocities are for the γ ray of 77.3 keV. The splitting has the sign of eQVzz, for the ground level's tabulated quadrupole moment Q of +547 mb (Stone, IAEA, INDC(NDS)-0833, 2021). A site's number counts its element's sites in the structure's order.", "At Au1 the isomer shift comes out as +2.80 mm/s.", "At Au2 the isomer shift comes out as +2.82 mm/s.", "At Au3 the isomer shift comes out as +2.62 mm/s.", "By Löwdin's projections in the DFT code, Au1's d orbitals hold 9.65 electrons, and dxy + dx²−y² − (dxz + dyz)/2 − dz² is −0.07, with z along the axis of Vzz; Au2's d orbitals hold 9.62 electrons, and dxy + dx²−y² − (dxz + dyz)/2 − dz² is +0.03, with z along the axis of Vzz; Au3's d orbitals hold 9.59 electrons, and dxy + dx²−y² − (dxz + dyz)/2 − dz² is −0.07, with z along the axis of Vzz. These counts move charge from anions to cations, so they compare only between sites with like neighbours, and to about 0.03 electron. A positive imbalance makes Vzz more positive, but uneven p orbitals, which aren't counted, often outweigh it.", "The isomer shift is against a source in Pt, from the density at the nucleus by a straight line that is fitted to the measured shifts of 12 sites. It misses those by nearly a fifth of their range, so the shift isn't given as a value."]}, "run_times": {"this_property": ["r²SCAN+rVV10 single point with electric field gradients (14 atoms, 576 k-points): 2.6 min on 16 vCPUs (Intel Xeon).", "r²SCAN+rVV10 single point with electric field gradients on a coarser k-mesh as a check (14 atoms, 252 k-points): 28 s on 16 vCPUs (Intel Xeon).", "r²SCAN+rVV10 single point (14 atoms, 252 k-points): 71 s on 16 vCPUs (Intel Xeon).", "Together these used 69 vCPU-minutes."]}}